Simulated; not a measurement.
{"series": "The coherent twin boundary on (1 1 1) in fcc Co, by biaxial strain", "what_changes": "the biaxial strain", "about": "These values are gathered from the members' own records, and the series may have further members that aren't given here. A pair of members is compared in the methods that have both. The methods disagree on it if two put it in opposite orders, each by more than any stated margin, and it's otherwise too close to tell if one is within that margin. Signs are counted likewise. A percentage is null where the mean size is within the margin. Agreement between methods doesn't show that they're right.", "quantities": [{"quantity": "the fault's energy, in mJ/m²", "methods_and_checks": [{"for": ["−2% of biaxial strain", "+2% of biaxial strain"], "about": "The strain lies in the fault's plane, and the crystal is free along the normal. Against measured intrinsic faults in eight fcc metals, three of them from compilations, the median error was 7% (11 mJ/m²) in r²SCAN, 9% in PBEsol and 21% in RPBE. Other stackings weren't checked, nor any hcp metal but Co. The effect of strain or of carriers hasn't been checked against measurements."}, {"for": ["none"], "about": "Against measured intrinsic faults in eight fcc metals, three of them from compilations, the median error was 7% (11 mJ/m²) in r²SCAN, 9% in PBEsol and 21% in RPBE. Other stackings weren't checked, nor any hcp metal but Co."}], "members": [{"member": "−2% of biaxial strain"}, {"member": "none"}, {"member": "+2% of biaxial strain"}]}]}